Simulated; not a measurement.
{"formula": "TiOBr", "space_group": "Pmmn", "property": "a magnetic insulator's quasiparticle gap, and each spin's band edges", "method": {"name": "spin-polarised G₀W₀, starting from the crystal as relaxed in r²SCAN+U+rVV10 (U = 1.4 eV on Ti)", "program": "VASP 6.6.1; our DFT code", "settings": {"start": "r²SCAN"}, "as_run": ["G₀W₀ from r²SCAN, by VASP, on its structure and magnetic order from r²SCAN+U+rVV10, with the screening's full dependence on frequency and without spin–orbit coupling or phonons. The d orbitals of Ti are filled as in the ground state, but neither r²SCAN nor G₀W₀ has a U.", "The shifts are those of like states in PBEsol+U, at the edges' k-points and others near them in energy. They are found in a fixed potential, so any reordering of the d orbitals is left out."], "by_quantity": ["band gap, least direct gap: G₀W₀ from r²SCAN", "band gap: G₀W₀ from r²SCAN with spin–orbit coupling"], "spin_orbit_shift_from": {"band gap": "PBEsol+U"}, "in_general": "One step of many-body perturbation theory corrects each spin's band edges, in the ground state's magnetic order. Multiplets and phonons are left out, as is spin–orbit coupling unless named. Against 15 magnets' measured, mostly optical gaps, G₀W₀ from r²SCAN missed by 0.35 eV on average. From HSE06 it was near for Mn²⁺, and otherwise 0.8–1.8 eV too wide. In one more, nearly gapless in r²SCAN, both were far too narrow. VASP calculates every self-energy. Our own scripts extrapolate its results in mesh and basis, carry the basis's effect from state to state by a fit, interpolate between k-points, and add spin–orbit shifts from r²SCAN+U, or else PBEsol+U.", "caveats": ["In tests on several magnets, a second GW code with other pseudopotentials gave gaps up to 0.6 eV wider or narrower, which the stated numerical error doesn't cover."]}, "caution": "Some of these results are doubtful; see the notes after them.", "values": {"band_gap_by_G₀W₀_from_r²SCAN_in_eV": 1.63, "least_direct_gap_within_one_spin_by_G₀W₀_from_r²SCAN_in_eV": 1.68, "splitting_of_the_conduction_edge_between_the_spins_by_G₀W₀_from_r²SCAN_in_eV": 0, "splitting_of_the_valence_edge_between_the_spins_by_G₀W₀_from_r²SCAN_in_eV": 0, "edges_in_opposite_spins_by_G₀W₀_from_r²SCAN": false, "band_gap_of_the_r²SCAN_run_from_which_G₀W₀_starts_in_eV": 0.28, "margin_from_the_conduction_edge_up_to_the_lowest_empty_d_level_by_G₀W₀_from_r²SCAN_in_eV": 0, "band_gap_by_G₀W₀_from_r²SCAN_with_spin–orbit_coupling_in_eV": 1.63, "splitting_of_the_conduction_edge_between_the_spins_by_G₀W₀_from_r²SCAN_with_spin–orbit_coupling_in_eV": 0, "margin_from_the_conduction_edge_up_to_the_lowest_empty_d_level_by_G₀W₀_from_r²SCAN_with_spin–orbit_coupling_in_eV": 0}, "structure": {"origin_choice": 2, "cell": {"a": 3.522, "b": 3.777, "c": 8.505}, "sites": [["Ti", "2a", 0.25, 0.25, 0.1106], ["O", "2b", 0.25, 0.75, 0.0495], ["Br", "2b", 0.25, 0.75, 0.6706]], "relaxed_in": "r²SCAN+U+rVV10 (U = 1.4 eV on Ti)", "starting_structure": "a measured one from the Crystallography Open Database"}, "notes_on_the_results": {"notes": ["G₀W₀ from r²SCAN, by VASP, on its structure and magnetic order from r²SCAN+U+rVV10, with the screening's full dependence on frequency and without spin–orbit coupling or phonons. The d orbitals of Ti are filled as in the ground state, but neither r²SCAN nor G₀W₀ has a U.", "Band gap by G₀W₀: 1.63 eV, indirect. The least direct gap is 1.68 eV. That is in the zone of the magnetic cell, which is twice as large as the crystal's primitive cell and folds its bands. Other k-points, in another valley or along a flat band, lie so near an edge in energy that whether the gap is direct is too close to tell.", "By their charge within the atoms' spheres, the states at the top are 77% Ti d, and those at the bottom 77% Ti d. In these runs r²SCAN's own gap is 0.28 eV. The electrons' permittivity ε∞, in the RPA on r²SCAN's orbitals, is 4.5 on the finest mesh. The quasiparticles' weights Z are 0.68 at the top and 0.70 at the bottom.", "Convergence: meshes of 4 and 16 k-points, with the screening and the empty bands cut off at 100 eV, put the two edge states 1.62 eV apart. Extrapolating the mesh changes that by 0.00 eV, and extrapolating the basis by +0.01 eV. These steps are numerical, and only their sum is G₀W₀'s gap. The basis's effect was found by G₀W₀ from r²SCAN+U on a coarse mesh, in the chemical cell with parallel spins, with cutoffs of up to 400 eV, and carried to these states by a fit on their orbitals. The gap's numerical error is about ±0.19 eV, mostly from the basis.", "With spin–orbit coupling and the spins along c, the gap is 1.63 eV. The shifts are those of like states in PBEsol+U, at the edges' k-points and others near them in energy. They are found in a fixed potential, so any reordering of the d orbitals is left out. Self-consistent r²SCAN+U was tried first, but didn't finish, or didn't reach this state or find its like levels.", "The basis's effect was found from orbitals whose gap on the coarse mesh is 2.6 eV, far from r²SCAN's. In our tests on three fluorides of Cu and Cr with such a difference, that effect was wrong by up to 0.6 eV, in either direction. The numerical error allows only 0.15 eV for this."], "on_the_method": {"caveats": ["Its least direct gap is in the zone of its magnetic cell, which is larger than the crystal's primitive cell and folds its bands, so an indirect gap can appear direct.", "The gap's numerical error is about ±0.19 eV, mostly from the basis.", "The basis's effect was found from orbitals whose gap on the coarse mesh is 2.6 eV, far from r²SCAN's. In our tests on three fluorides of Cu and Cr with such a difference, that effect was wrong by up to 0.6 eV, in either direction.", "The numerical error allows only 0.15 eV for this."], "uncertainty_of_the_calculation": {"band gap": "0.19 eV"}}}, "run_times": {"this_calculation": ["Our DFT code, r²SCAN+U+rVV10 single point with band energies (12 atoms, 168 k-points, bands at 3 k-points, spin-polarised): 15 s on 16 vCPUs (Intel Xeon)."]}}